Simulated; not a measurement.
{"material": "amorphous Ge₀.₇Hf₀.₃O₂ on GaN", "family": "amorphous insulators on GaN and silicon carbide", "design": {"channel": "GaN", "host": "Ge", "guest": "Hf", "share": 0.3, "nitrogen": 0}, "what": "one periodic stack of amorphous Ge₀.₇Hf₀.₃O₂ and GaN(0001), with two interfaces", "formula": "Ga120Hf12Ge28H18N120O89", "method": "Quenched from the melt with the learned potential PET-MAD, and partly relaxed in r²SCAN with the channel's inner planes held. The barriers use this stack's line-up, HSE06 edges for the channel, and dielectric-dependent PBE0 edges for the vibrating glass. The channel is two mirrored halves, whose backs are capped with hydrogen and face each other across a gap.", "check_against_measurements": {"summary": "Barriers for holes were compared with 18 photoemission values from three groups, mostly of simple oxides on GaN. A change of insulator within one group's values was 0.63 eV off, against 1.03 eV for predicting no change, but among the metal oxides alone it was hardly better than predicting no change. Barriers for electrons failed the same check (1.6 eV off, no better than no change), and oxynitrides, the interface's own dipole and the other properties are unchecked.", "properties": {"barrier for holes": {"bar": "missed, with an error in a change of 0.63 eV, where 0.5 was allowed and predicting no change gives 1.03", "least_change_taken_as_resolved": "0.65 eV"}}, "failed": {"barrier for electrons": "an error in a change of 1.63 eV, against a bar of 0.50 and 1.60 for predicting no change"}}, "known_limit": "Against 12 measured cases on GaN and SiC, ten of this method's conduction edges were within about 0.8 eV, as often high as low. MgO's was about 3 eV too low, and that of an oxide of Al and Ti 1.5 eV too high. So a change in the barrier for electrons between insulators was no better than predicting none.", "caveats": ["By our own rule, a cell is partly crystallised if its cations' strongest Bragg peak is over half a perfect crystal's. Glassy ones have 0.15 to 0.4 of it, and some lie between.", "The hybrid's gaps of these glasses can miss those of real films by about 2 eV either way. Silica's is 9.9 eV against a measured 8.9 (Afanas'ev and Stesmans, 2000), and MgO's barriers on GaN are 2.3 eV for holes and 0.1 for electrons, against a measured 1.2 and 2.8 (Supardan and colleagues, 2019)."], "quench_ps": 14.1, "partly_crystallised": false, "strongest_bragg_peak_of_the_cations": 0.167, "barriers_ev": {"electrons": 2.027, "holes": 1.405}, "r2scan_gap_at_one_k_point_ev": 2.076, "largest_force_left_ev_angstrom": 0.118, "structure_from_learned_potential": {"lattice_angstrom": [[9.567, 5.524, 0.0], [-9.567, 5.524, 0.0], [0.0, 0.0, 51.146]], "sites_fractional": [["Ga", 0.0031, 0.499, 0.547], ["Ga", 0.1737, 0.835, 0.5451], ["Ga", 0.0081, 0.0, 0.5467], ["Ga", 0.1767, 0.3373, 0.5477], ["Ga", 0.3363, 0.6694, 0.547], ["Ga", 0.338, 0.1663, 0.5525], ["Ga", 0.5002, 0.4993, 0.5483], ["Ga", 0.6702, 0.8367, 0.5486], ["Ga", 0.5039, 0.002, 0.5485], ["Ga", 0.6737, 0.3433, 0.5511], ["Ga", 0.836, 0.6691, 0.5475], ["Ga", 0.8425, 0.1664, 0.5479], ["N", 0.1676, 0.6647, 0.5345], ["N", 0.3401, 0.0049, 0.5356], ["N", 0.1736, 0.1693, 0.5366], ["N", 0.3371, 0.5032, 0.5351], ["N", 0.5051, 0.8368, 0.5356], ["N", 0.5033, 0.3323, 0.5371], ["N", 0.668, 0.6685, 0.5365], ["N", 0.8393, 0.001, 0.5354], ["N", 0.6751, 0.1725, 0.5388], ["N", 0.8373, 0.5029, 0.5357], ["N", 0.0041, 0.8324, 0.5348], ["N", 0.0064, 0.3317, 0.5355], ["Ga", 0.1666, 0.6659, 0.497], ["Ga", 0.3349, 0.0023, 0.4978], ["Ga", 0.1686, 0.1673, 0.4982], ["Ga", 0.3339, 0.5004, 0.4974], ["Ga", 0.5008, 0.834, 0.4977], ["Ga", 0.4999, 0.3322, 0.4988], ["Ga", 0.6664, 0.6668, 0.498], ["Ga", 0.8338, 1.0, 0.4975], ["Ga", 0.6678, 0.1681, 0.4987], ["Ga", 0.8332, 0.4999, 0.4978], ["Ga", 0.0, 0.8327, 0.4971], ["Ga", 0.0011, 0.3329, 0.4975], ["N", 0.0, 0.5, 0.4853], ["N", 0.1667, 0.8333, 0.4853], ["N", 0.0, 0.0, 0.4853], ["N", 0.1667, 0.3333, 0.4853], ["N", 0.3333, 0.6667, 0.4853], ["N", 0.3333, 0.1667, 0.4853], ["N", 0.5, 0.5, 0.4853], ["N", 0.6667, 0.8333, 0.4853], ["N", 0.5, 0.0, 0.4853], ["N", 0.6667, 0.3333, 0.4853], ["N", 0.8333, 0.6667, 0.4853], ["N", 0.8333, 0.1667, 0.4853], ["Ga", 0.0, 0.5, 0.447], ["Ga", 0.1667, 0.8333, 0.447], ["Ga", 0.0, 0.0, 0.447], ["Ga", 0.1667, 0.3333, 0.447], ["Ga", 0.3333, 0.6667, 0.447], ["Ga", 0.3333, 0.1667, 0.447], ["Ga", 0.5, 0.5, 0.447], ["Ga", 0.6667, 0.8333, 0.447], ["Ga", 0.5, 0.0, 0.447], ["Ga", 0.6667, 0.3333, 0.447], ["Ga", 0.8333, 0.6667, 0.447], ["Ga", 0.8333, 0.1667, 0.447], ["N", 0.1667, 0.6667, 0.4345], ["N", 0.3333, 1.0, 0.4345], ["N", 0.1667, 0.1667, 0.4345], ["N", 0.3333, 0.5, 0.4345], ["N", 0.5, 0.8333, 0.4345], ["N", 0.5, 0.3333, 0.4345], ["N", 0.6667, 0.6667, 0.4345], ["N", 0.8333, 1.0, 0.4345], ["N", 0.6667, 0.1667, 0.4345], ["N", 0.8333, 0.5, 0.4345], ["N", 0.0, 0.8333, 0.4345], ["N", 1.0, 0.3333, 0.4345], ["Ga", 0.1667, 0.6667, 0.3962], ["Ga", 0.3333, 1.0, 0.3962], ["Ga", 0.1667, 0.1667, 0.3962], ["Ga", 0.3333, 0.5, 0.3962], ["Ga", 0.5, 0.8333, 0.3962], ["Ga", 0.5, 0.3333, 0.3962], ["Ga", 0.6667, 0.6667, 0.3962], ["Ga", 0.8333, 1.0, 0.3962], ["Ga", 0.6667, 0.1667, 0.3962], ["Ga", 0.8333, 0.5, 0.3962], ["Ga", 0.0, 0.8333, 0.3962], ["Ga", 1.0, 0.3333, 0.3962], ["N", 0.0, 0.5, 0.3837], ["N", 0.1667, 0.8333, 0.3837], ["N", 0.0, 0.0, 0.3837], ["N", 0.1667, 0.3333, 0.3837], ["N", 0.3333, 0.6667, 0.3837], ["N", 0.3333, 0.1667, 0.3837], ["N", 0.5, 0.5, 0.3837], ["N", 0.6667, 0.8333, 0.3837], ["N", 0.5, 0.0, 0.3837], ["N", 0.6667, 0.3333, 0.3837], ["N", 0.8333, 0.6667, 0.3837], ["N", 0.8333, 0.1667, 0.3837], ["Ga", 0.0, 0.5, 0.3455], ["Ga", 0.1667, 0.8333, 0.3455], ["Ga", 0.0, 0.0, 0.3455], ["Ga", 0.1667, 0.3333, 0.3455], ["Ga", 0.3333, 0.6667, 0.3455], ["Ga", 0.3333, 0.1667, 0.3455], ["Ga", 0.5, 0.5, 0.3455], ["Ga", 0.6667, 0.8333, 0.3455], ["Ga", 0.5, 0.0, 0.3455], ["Ga", 0.6667, 0.3333, 0.3455], ["Ga", 0.8333, 0.6667, 0.3455], ["Ga", 0.8333, 0.1667, 0.3455], ["N", 0.1667, 0.6667, 0.3329], ["N", 0.3333, 1.0, 0.3329], ["N", 0.1667, 0.1667, 0.3329], ["N", 0.3333, 0.5, 0.3329], ["N", 0.5, 0.8333, 0.3329], ["N", 0.5, 0.3333, 0.3329], ["N", 0.6667, 0.6667, 0.3329], ["N", 0.8333, 1.0, 0.3329], ["N", 0.6667, 0.1667, 0.3329], ["N", 0.8333, 0.5, 0.3329], ["N", 0.0, 0.8333, 0.3329], ["N", 1.0, 0.3333, 0.3329], ["H", 0.3333, 1.0, 0.313], ["H", 0.1667, 0.1667, 0.313], ["H", 0.3333, 0.5, 0.313], ["H", 0.5, 0.8333, 0.313], ["H", 0.6667, 0.6667, 0.313], ["H", 0.6667, 0.1667, 0.313], ["H", 0.8333, 0.5, 0.313], ["H", 0.0, 0.8333, 0.313], ["H", 1.0, 0.3333, 0.313], ["Ga", 0.9997, 0.5042, 0.0011], ["Ga", 0.1697, 0.8453, 0.0013], ["Ga", 0.9974, 0.0002, 0.9977], ["Ga", 0.1651, 0.3361, 0.9981], ["Ga", 0.3317, 0.667, 0.999], ["Ga", 0.3393, 0.1671, 0.9993], ["Ga", 0.5022, 0.5052, 0.0009], ["Ga", 0.6671, 0.8426, 0.9998], ["Ga", 0.4894, 0.9971, 0.0014], ["Ga", 0.6606, 0.3329, 0.0011], ["Ga", 0.8355, 0.6716, 0.0017], ["Ga", 0.8316, 0.1739, 0.0008], ["N", 0.1679, 0.673, 0.0111], ["N", 0.3314, 0.0031, 0.0153], ["N", 0.1677, 0.1681, 0.0096], ["N", 0.3323, 0.5014, 0.0117], ["N", 0.4968, 0.8313, 0.0128], ["N", 0.4993, 0.3385, 0.0132], ["N", 0.6691, 0.6754, 0.0122], ["N", 0.8349, 0.0076, 0.012], ["N", 0.6593, 0.1653, 0.0124], ["N", 0.8309, 0.5015, 0.0132], ["N", 0.9984, 0.8367, 0.013], ["N", 0.0014, 0.3376, 0.0129], ["Ga", 0.1676, 0.668, 0.0504], ["Ga", 0.3333, 0.0006, 0.052], ["Ga", 0.1669, 0.1666, 0.0493], ["Ga", 0.3328, 0.4999, 0.0503], ["Ga", 0.4995, 0.8326, 0.0507], ["Ga", 0.4996, 0.3334, 0.051], ["Ga", 0.667, 0.6682, 0.0507], ["Ga", 0.834, 0.0008, 0.0504], ["Ga", 0.6654, 0.1662, 0.0509], ["Ga", 0.833, 0.5001, 0.0512], ["Ga", 0.0001, 0.8344, 0.051], ["Ga", 0.0007, 0.3336, 0.0508], ["N", 0.0, 0.5, 0.0633], ["N", 0.1667, 0.8333, 0.0633], ["N", 0.0, 0.0, 0.0633], ["N", 0.1667, 0.3333, 0.0633], ["N", 0.3333, 0.6667, 0.0633], ["N", 0.3333, 0.1667, 0.0633], ["N", 0.5, 0.5, 0.0633], ["N", 0.6667, 0.8333, 0.0633], ["N", 0.5, 0.0, 0.0633], ["N", 0.6667, 0.3333, 0.0633], ["N", 0.8333, 0.6667, 0.0633], ["N", 0.8333, 0.1667, 0.0633], ["Ga", 0.0, 0.5, 0.1016], ["Ga", 0.1667, 0.8333, 0.1016], ["Ga", 0.0, 0.0, 0.1016], ["Ga", 0.1667, 0.3333, 0.1016], ["Ga", 0.3333, 0.6667, 0.1016], ["Ga", 0.3333, 0.1667, 0.1016], ["Ga", 0.5, 0.5, 0.1016], ["Ga", 0.6667, 0.8333, 0.1016], ["Ga", 0.5, 0.0, 0.1016], ["Ga", 0.6667, 0.3333, 0.1016], ["Ga", 0.8333, 0.6667, 0.1016], ["Ga", 0.8333, 0.1667, 0.1016], ["N", 0.1667, 0.6667, 0.1141], ["N", 0.3333, 1.0, 0.1141], ["N", 0.1667, 0.1667, 0.1141], ["N", 0.3333, 0.5, 0.1141], ["N", 0.5, 0.8333, 0.1141], ["N", 0.5, 0.3333, 0.1141], ["N", 0.6667, 0.6667, 0.1141], ["N", 0.8333, 1.0, 0.1141], ["N", 0.6667, 0.1667, 0.1141], ["N", 0.8333, 0.5, 0.1141], ["N", 0.0, 0.8333, 0.1141], ["N", 1.0, 0.3333, 0.1141], ["Ga", 0.1667, 0.6667, 0.1523], ["Ga", 0.3333, 1.0, 0.1523], ["Ga", 0.1667, 0.1667, 0.1523], ["Ga", 0.3333, 0.5, 0.1523], ["Ga", 0.5, 0.8333, 0.1523], ["Ga", 0.5, 0.3333, 0.1523], ["Ga", 0.6667, 0.6667, 0.1523], ["Ga", 0.8333, 1.0, 0.1523], ["Ga", 0.6667, 0.1667, 0.1523], ["Ga", 0.8333, 0.5, 0.1523], ["Ga", 0.0, 0.8333, 0.1523], ["Ga", 1.0, 0.3333, 0.1523], ["N", 0.0, 0.5, 0.1649], ["N", 0.1667, 0.8333, 0.1649], ["N", 0.0, 0.0, 0.1649], ["N", 0.1667, 0.3333, 0.1649], ["N", 0.3333, 0.6667, 0.1649], ["N", 0.3333, 0.1667, 0.1649], ["N", 0.5, 0.5, 0.1649], ["N", 0.6667, 0.8333, 0.1649], ["N", 0.5, 0.0, 0.1649], ["N", 0.6667, 0.3333, 0.1649], ["N", 0.8333, 0.6667, 0.1649], ["N", 0.8333, 0.1667, 0.1649], ["Ga", 0.0, 0.5, 0.2031], ["Ga", 0.1667, 0.8333, 0.2031], ["Ga", 0.0, 0.0, 0.2031], ["Ga", 0.1667, 0.3333, 0.2031], ["Ga", 0.3333, 0.6667, 0.2031], ["Ga", 0.3333, 0.1667, 0.2031], ["Ga", 0.5, 0.5, 0.2031], ["Ga", 0.6667, 0.8333, 0.2031], ["Ga", 0.5, 0.0, 0.2031], ["Ga", 0.6667, 0.3333, 0.2031], ["Ga", 0.8333, 0.6667, 0.2031], ["Ga", 0.8333, 0.1667, 0.2031], ["N", 0.1667, 0.6667, 0.2156], ["N", 0.3333, 1.0, 0.2156], ["N", 0.1667, 0.1667, 0.2156], ["N", 0.3333, 0.5, 0.2156], ["N", 0.5, 0.8333, 0.2156], ["N", 0.5, 0.3333, 0.2156], ["N", 0.6667, 0.6667, 0.2156], ["N", 0.8333, 1.0, 0.2156], ["N", 0.6667, 0.1667, 0.2156], ["N", 0.8333, 0.5, 0.2156], ["N", 0.0, 0.8333, 0.2156], ["N", 1.0, 0.3333, 0.2156], ["H", 0.3333, 1.0, 0.2356], ["H", 0.1667, 0.1667, 0.2356], ["H", 0.3333, 0.5, 0.2356], ["H", 0.5, 0.8333, 0.2356], ["H", 0.6667, 0.6667, 0.2356], ["H", 0.6667, 0.1667, 0.2356], ["H", 0.8333, 0.5, 0.2356], ["H", 0.0, 0.8333, 0.2356], ["H", 1.0, 0.3333, 0.2356], ["O", 0.9793, 0.4536, 0.5818], ["O", 0.271, 0.0792, 0.9248], ["O", 0.1619, 0.972, 0.6239], ["Ge", 0.2006, 0.9938, 0.6791], ["O", 0.4051, 0.9104, 0.9694], ["O", 0.1522, 0.7076, 0.6212], ["O", 0.7504, 0.1626, 0.8227], ["O", 0.1929, 0.8265, 0.6796], ["Hf", 0.8111, 0.9544, 0.9346], ["O", 0.6985, 0.0863, 0.6289], ["O", 0.5514, 0.2471, 0.9063], ["O", 0.467, 0.5145, 0.6715], ["Ge", 0.5257, 0.8888, 0.6996], ["O", 0.8132, 0.2034, 0.9658], ["Hf", 0.0622, 0.5525, 0.6472], ["O", 0.8729, 0.9085, 0.6269], ["O", 0.8252, 0.0335, 0.6722], ["O", 0.5307, 0.5138, 0.9651], ["O", 0.2388, 0.0567, 0.7116], ["O", 0.5016, 0.591, 0.8745], ["O", 0.0481, 0.2483, 0.8239], ["O", 0.9718, 0.9736, 0.7334], ["O", 0.1875, 0.3681, 0.5856], ["O", 0.9899, 0.9671, 0.8063], ["O", 0.3327, 0.0326, 0.8749], ["Hf", 0.0095, 0.8213, 0.94], ["O", 0.024, 0.3717, 0.6303], ["Ge", 0.3393, 0.0087, 0.9489], ["O", 0.652, 0.8747, 0.9641], ["O", 0.5724, 0.0434, 0.6812], ["O", 0.9493, 0.9591, 0.9628], ["Ge", 0.0941, 0.3981, 0.8419], ["O", 0.7014, 0.3809, 0.964], ["O", 0.1273, 0.5385, 0.8208], ["O", 0.9699, 0.6466, 0.9133], ["O", 0.8396, 0.6754, 0.5841], ["O", 0.5135, 0.7775, 0.6735], ["Ge", 0.1047, 0.9139, 0.7961], ["Ge", 0.8649, 0.9058, 0.6618], ["O", 0.727, 0.9281, 0.8313], ["Ge", 0.3493, 0.4402, 0.8847], ["O", 0.8175, 0.2934, 0.6686], ["O", 0.1511, 0.3457, 0.9622], ["Ge", 0.023, 0.3431, 0.5977], ["O", 0.8132, 0.3566, 0.918], ["O", 0.1594, 0.7153, 0.8735], ["O", 0.4762, 0.9765, 0.5843], ["Hf", 0.2846, 0.8802, 0.8524], ["O", 0.4842, 0.4972, 0.5835], ["Ge", 0.8507, 0.3601, 0.9521], ["O", 0.6194, 0.8104, 0.9171], ["O", 0.1689, 0.9228, 0.9683], ["Ge", 0.8038, 0.4227, 0.6872], ["O", 0.658, 0.4334, 0.6788], ["Ge", 0.1628, 0.6818, 0.9069], ["O", 0.7698, 0.4735, 0.8704], ["O", 0.9553, 0.5669, 0.6763], ["Hf", 0.7782, 0.3408, 0.8441], ["Ge", 0.229, 0.4824, 0.9405], ["O", 0.8381, 0.671, 0.9635], ["O", 0.6714, 0.9811, 0.8793], ["Ge", 0.6509, 0.0215, 0.8455], ["O", 0.0261, 0.9559, 0.6744], ["Ge", 0.8088, 0.5056, 0.9024], ["O", 0.9469, 0.366, 0.8603], ["Ge", 0.727, 0.1136, 0.6633], ["O", 0.4102, 0.8761, 0.6285], ["Ge", 0.7493, 0.524, 0.6058], ["O", 0.1279, 0.568, 0.7167], ["O", 0.3214, 0.1232, 0.6596], ["Hf", 0.6602, 0.14, 0.903], ["Ge", 0.1912, 0.7466, 0.7102], ["O", 0.9191, 0.8823, 0.9154], ["Ge", 0.1217, 0.959, 0.7366], ["O", 0.3363, 0.4566, 0.9188], ["O", 0.122, 0.5162, 0.9196], ["O", 0.1807, 0.8286, 0.5811], ["O", 0.0254, 0.7364, 0.7888], ["O", 0.9024, 0.1624, 0.5863], ["Ge", 0.8546, 0.9791, 0.5972], ["O", 0.6909, 0.8826, 0.5838], ["O", 0.3234, 0.673, 0.5822], ["Hf", 0.9984, 0.5524, 0.7955], ["O", 0.2257, 0.5785, 0.6672], ["Ge", 0.9812, 0.4243, 0.7311], ["O", 0.3088, 0.3006, 0.628], ["O", 0.8201, 0.408, 0.7205], ["O", 0.3341, 0.6389, 0.9604], ["O", 0.4635, 0.872, 0.8489], ["O", 0.843, 0.0775, 0.7728], ["Hf", 0.476, 0.8223, 0.9413], ["Ge", 0.5317, 0.0435, 0.6171], ["Hf", 0.522, 0.774, 0.8817], ["O", 0.334, 0.2776, 0.8802], ["O", 0.6668, 0.939, 0.7207], ["O", 0.0939, 0.7878, 0.7319], ["O", 0.4956, 0.1744, 0.623], ["Ge", 0.3069, 0.7936, 0.6006], ["O", 0.8187, 0.4503, 0.8122], ["Ge", 0.3933, 0.6134, 0.6603], ["O", 0.7562, 0.7307, 0.6699], ["Hf", 0.8884, 0.0709, 0.8097], ["O", 0.1926, 0.0103, 0.7679], ["O", 0.9012, 0.5994, 0.6258], ["Hf", 0.8571, 0.0621, 0.7358], ["Hf", 0.031, 0.8007, 0.6078], ["O", 0.9603, 0.2599, 0.7241], ["O", 0.3798, 0.5838, 0.6258], ["O", 0.9931, 0.5067, 0.9648], ["O", 0.9877, 0.9597, 0.5822], ["Ge", 0.3572, 0.4402, 0.6072], ["O", 0.3647, 0.738, 0.9054], ["O", 0.688, 0.3767, 0.5866], ["Ge", 0.6759, 0.5217, 0.9521], ["O", 0.6865, 0.5365, 0.9186], ["O", 0.4271, 0.1612, 0.9689], ["Ge", 0.6347, 0.5564, 0.6618], ["O", 0.3721, 0.8254, 0.7176], ["O", 0.3114, 0.1589, 0.5869], ["Ge", 0.3777, 0.1677, 0.8975], ["O", 0.2221, 0.9275, 0.8207], ["O", 0.9929, 0.4511, 0.7644], ["O", 0.6284, 0.163, 0.8634], ["O", 0.8123, 0.1148, 0.9197], ["O", 0.2287, 0.4538, 0.8646], ["O", 0.2002, 0.8173, 0.9297], ["O", 0.4987, 0.0051, 0.9259], ["Ge", 0.3173, 0.1435, 0.6231], ["O", 0.6261, 0.5251, 0.6276]]}, "structure_after_r2scan": {"lattice_angstrom": [[9.567, 5.524, 0.0], [-9.567, 5.524, 0.0], [0.0, 0.0, 51.146]], "sites_fractional": [["Ga", 0.0001, 0.4969, 0.5473], ["Ga", 0.1701, 0.8332, 0.5455], ["Ga", 0.0047, 0.9979, 0.5471], ["Ga", 0.1735, 0.3354, 0.548], ["Ga", 0.3334, 0.6685, 0.5473], ["Ga", 0.3346, 0.1636, 0.5531], ["Ga", 0.4967, 0.4969, 0.5487], ["Ga", 0.6662, 0.8345, 0.5485], ["Ga", 0.5022, 0.0017, 0.5485], ["Ga", 0.6704, 0.3409, 0.5513], ["Ga", 0.832, 0.6668, 0.5479], ["Ga", 0.8394, 0.1646, 0.5479], ["N", 0.1647, 0.6633, 0.5347], ["N", 0.3366, 0.0028, 0.5359], ["N", 0.1706, 0.1674, 0.5369], ["N", 0.3342, 0.5019, 0.5354], ["N", 0.5019, 0.8354, 0.5356], ["N", 0.5001, 0.3302, 0.5373], ["N", 0.6645, 0.6663, 0.5366], ["N", 0.8364, 0.9992, 0.5355], ["N", 0.6733, 0.1719, 0.5384], ["N", 0.8346, 0.5014, 0.536], ["N", 0.0005, 0.8304, 0.5351], ["N", 0.0039, 0.33, 0.5356], ["Ga", 0.1663, 0.6659, 0.4972], ["Ga", 0.3344, 0.002, 0.498], ["Ga", 0.1684, 0.1672, 0.4984], ["Ga", 0.3336, 0.5003, 0.4976], ["Ga", 0.5004, 0.8338, 0.4978], ["Ga", 0.4995, 0.3319, 0.499], ["Ga", 0.6659, 0.6665, 0.4981], ["Ga", 0.8336, 0.9998, 0.4976], ["Ga", 0.6676, 0.1682, 0.4987], ["Ga", 0.8329, 0.4998, 0.498], ["Ga", 0.9996, 0.8325, 0.4973], ["Ga", 0.0009, 0.3327, 0.4976], ["N", 0.0, 0.5, 0.4853], ["N", 0.1667, 0.8333, 0.4853], ["N", 0.0, 0.0, 0.4853], ["N", 0.1667, 0.3333, 0.4853], ["N", 0.3333, 0.6667, 0.4853], ["N", 0.3333, 0.1667, 0.4853], ["N", 0.5, 0.5, 0.4853], ["N", 0.6667, 0.8333, 0.4853], ["N", 0.5, 0.0, 0.4853], ["N", 0.6667, 0.3333, 0.4853], ["N", 0.8333, 0.6667, 0.4853], ["N", 0.8333, 0.1667, 0.4853], ["Ga", 0.0, 0.5, 0.447], ["Ga", 0.1667, 0.8333, 0.447], ["Ga", 0.0, 0.0, 0.447], ["Ga", 0.1667, 0.3333, 0.447], ["Ga", 0.3333, 0.6667, 0.447], ["Ga", 0.3333, 0.1667, 0.447], ["Ga", 0.5, 0.5, 0.447], ["Ga", 0.6667, 0.8333, 0.447], ["Ga", 0.5, 0.0, 0.447], ["Ga", 0.6667, 0.3333, 0.447], ["Ga", 0.8333, 0.6667, 0.447], ["Ga", 0.8333, 0.1667, 0.447], ["N", 0.1667, 0.6667, 0.4345], ["N", 0.3333, 1.0, 0.4345], ["N", 0.1667, 0.1667, 0.4345], ["N", 0.3333, 0.5, 0.4345], ["N", 0.5, 0.8333, 0.4345], ["N", 0.5, 0.3333, 0.4345], ["N", 0.6667, 0.6667, 0.4345], ["N", 0.8333, 1.0, 0.4345], ["N", 0.6667, 0.1667, 0.4345], ["N", 0.8333, 0.5, 0.4345], ["N", 0.0, 0.8333, 0.4345], ["N", 1.0, 0.3333, 0.4345], ["Ga", 0.1667, 0.6667, 0.3962], ["Ga", 0.3333, 1.0, 0.3962], ["Ga", 0.1667, 0.1667, 0.3962], ["Ga", 0.3333, 0.5, 0.3962], ["Ga", 0.5, 0.8333, 0.3962], ["Ga", 0.5, 0.3333, 0.3962], ["Ga", 0.6667, 0.6667, 0.3962], ["Ga", 0.8333, 1.0, 0.3962], ["Ga", 0.6667, 0.1667, 0.3962], ["Ga", 0.8333, 0.5, 0.3962], ["Ga", 0.0, 0.8333, 0.3962], ["Ga", 1.0, 0.3333, 0.3962], ["N", 0.0, 0.5, 0.3837], ["N", 0.1667, 0.8333, 0.3837], ["N", 0.0, 0.0, 0.3837], ["N", 0.1667, 0.3333, 0.3837], ["N", 0.3333, 0.6667, 0.3837], ["N", 0.3333, 0.1667, 0.3837], ["N", 0.5, 0.5, 0.3837], ["N", 0.6667, 0.8333, 0.3837], ["N", 0.5, 0.0, 0.3837], ["N", 0.6667, 0.3333, 0.3837], ["N", 0.8333, 0.6667, 0.3837], ["N", 0.8333, 0.1667, 0.3837], ["Ga", 0.0, 0.5, 0.3455], ["Ga", 0.1667, 0.8333, 0.3455], ["Ga", 0.0, 0.0, 0.3455], ["Ga", 0.1667, 0.3333, 0.3455], ["Ga", 0.3333, 0.6667, 0.3455], ["Ga", 0.3333, 0.1667, 0.3455], ["Ga", 0.5, 0.5, 0.3455], ["Ga", 0.6667, 0.8333, 0.3455], ["Ga", 0.5, 0.0, 0.3455], ["Ga", 0.6667, 0.3333, 0.3455], ["Ga", 0.8333, 0.6667, 0.3455], ["Ga", 0.8333, 0.1667, 0.3455], ["N", 0.1667, 0.6667, 0.3329], ["N", 0.3333, 1.0, 0.3329], ["N", 0.1667, 0.1667, 0.3329], ["N", 0.3333, 0.5, 0.3329], ["N", 0.5, 0.8333, 0.3329], ["N", 0.5, 0.3333, 0.3329], ["N", 0.6667, 0.6667, 0.3329], ["N", 0.8333, 1.0, 0.3329], ["N", 0.6667, 0.1667, 0.3329], ["N", 0.8333, 0.5, 0.3329], ["N", 0.0, 0.8333, 0.3329], ["N", 1.0, 0.3333, 0.3329], ["H", 0.3333, 1.0, 0.313], ["H", 0.1667, 0.1667, 0.313], ["H", 0.3333, 0.5, 0.313], ["H", 0.5, 0.8333, 0.313], ["H", 0.6667, 0.6667, 0.313], ["H", 0.6667, 0.1667, 0.313], ["H", 0.8333, 0.5, 0.313], ["H", 0.0, 0.8333, 0.313], ["H", 1.0, 0.3333, 0.313], ["Ga", 0.9985, 0.501, 0.001], ["Ga", 0.1685, 0.8414, 0.0013], ["Ga", 0.9965, 0.9966, 0.9973], ["Ga", 0.1645, 0.3329, 0.9985], ["Ga", 0.3311, 0.6649, 0.9989], ["Ga", 0.3391, 0.1631, 0.9989], ["Ga", 0.5014, 0.5025, 0.0007], ["Ga", 0.6664, 0.8396, 0.9998], ["Ga", 0.4885, 0.994, 0.0012], ["Ga", 0.6603, 0.3301, 0.001], ["Ga", 0.8348, 0.6689, 0.0013], ["Ga", 0.8313, 0.1715, 0.001], ["N", 0.167, 0.6697, 0.0113], ["N", 0.3304, 0.9996, 0.0154], ["N", 0.1674, 0.1647, 0.0096], ["N", 0.3321, 0.4993, 0.0117], ["N", 0.4967, 0.8287, 0.013], ["N", 0.4986, 0.3353, 0.0129], ["N", 0.6687, 0.6726, 0.0122], ["N", 0.8346, 0.0051, 0.0119], ["N", 0.6586, 0.1628, 0.0125], ["N", 0.8301, 0.4992, 0.0132], ["N", 0.9975, 0.8338, 0.013], ["N", 0.0011, 0.3354, 0.0131], ["Ga", 0.1674, 0.6677, 0.0503], ["Ga", 0.3332, 0.0004, 0.0519], ["Ga", 0.1668, 0.1659, 0.0493], ["Ga", 0.3329, 0.4998, 0.0503], ["Ga", 0.4995, 0.8323, 0.0508], ["Ga", 0.4994, 0.333, 0.0508], ["Ga", 0.6671, 0.668, 0.0506], ["Ga", 0.834, 0.0006, 0.0502], ["Ga", 0.6651, 0.1659, 0.0508], ["Ga", 0.833, 0.5001, 0.0511], ["Ga", 0.9997, 0.834, 0.0508], ["Ga", 0.0006, 0.3335, 0.0509], ["N", 0.0, 0.5, 0.0633], ["N", 0.1667, 0.8333, 0.0633], ["N", 0.0, 0.0, 0.0633], ["N", 0.1667, 0.3333, 0.0633], ["N", 0.3333, 0.6667, 0.0633], ["N", 0.3333, 0.1667, 0.0633], ["N", 0.5, 0.5, 0.0633], ["N", 0.6667, 0.8333, 0.0633], ["N", 0.5, 0.0, 0.0633], ["N", 0.6667, 0.3333, 0.0633], ["N", 0.8333, 0.6667, 0.0633], ["N", 0.8333, 0.1667, 0.0633], ["Ga", 0.0, 0.5, 0.1016], ["Ga", 0.1667, 0.8333, 0.1016], ["Ga", 0.0, 0.0, 0.1016], ["Ga", 0.1667, 0.3333, 0.1016], ["Ga", 0.3333, 0.6667, 0.1016], ["Ga", 0.3333, 0.1667, 0.1016], ["Ga", 0.5, 0.5, 0.1016], ["Ga", 0.6667, 0.8333, 0.1016], ["Ga", 0.5, 0.0, 0.1016], ["Ga", 0.6667, 0.3333, 0.1016], ["Ga", 0.8333, 0.6667, 0.1016], ["Ga", 0.8333, 0.1667, 0.1016], ["N", 0.1667, 0.6667, 0.1141], ["N", 0.3333, 1.0, 0.1141], ["N", 0.1667, 0.1667, 0.1141], ["N", 0.3333, 0.5, 0.1141], ["N", 0.5, 0.8333, 0.1141], ["N", 0.5, 0.3333, 0.1141], ["N", 0.6667, 0.6667, 0.1141], ["N", 0.8333, 1.0, 0.1141], ["N", 0.6667, 0.1667, 0.1141], ["N", 0.8333, 0.5, 0.1141], ["N", 0.0, 0.8333, 0.1141], ["N", 1.0, 0.3333, 0.1141], ["Ga", 0.1667, 0.6667, 0.1523], ["Ga", 0.3333, 1.0, 0.1523], ["Ga", 0.1667, 0.1667, 0.1523], ["Ga", 0.3333, 0.5, 0.1523], ["Ga", 0.5, 0.8333, 0.1523], ["Ga", 0.5, 0.3333, 0.1523], ["Ga", 0.6667, 0.6667, 0.1523], ["Ga", 0.8333, 1.0, 0.1523], ["Ga", 0.6667, 0.1667, 0.1523], ["Ga", 0.8333, 0.5, 0.1523], ["Ga", 0.0, 0.8333, 0.1523], ["Ga", 1.0, 0.3333, 0.1523], ["N", 0.0, 0.5, 0.1649], ["N", 0.1667, 0.8333, 0.1649], ["N", 0.0, 0.0, 0.1649], ["N", 0.1667, 0.3333, 0.1649], ["N", 0.3333, 0.6667, 0.1649], ["N", 0.3333, 0.1667, 0.1649], ["N", 0.5, 0.5, 0.1649], ["N", 0.6667, 0.8333, 0.1649], ["N", 0.5, 0.0, 0.1649], ["N", 0.6667, 0.3333, 0.1649], ["N", 0.8333, 0.6667, 0.1649], ["N", 0.8333, 0.1667, 0.1649], ["Ga", 0.0, 0.5, 0.2031], ["Ga", 0.1667, 0.8333, 0.2031], ["Ga", 0.0, 0.0, 0.2031], ["Ga", 0.1667, 0.3333, 0.2031], ["Ga", 0.3333, 0.6667, 0.2031], ["Ga", 0.3333, 0.1667, 0.2031], ["Ga", 0.5, 0.5, 0.2031], ["Ga", 0.6667, 0.8333, 0.2031], ["Ga", 0.5, 0.0, 0.2031], ["Ga", 0.6667, 0.3333, 0.2031], ["Ga", 0.8333, 0.6667, 0.2031], ["Ga", 0.8333, 0.1667, 0.2031], ["N", 0.1667, 0.6667, 0.2156], ["N", 0.3333, 1.0, 0.2156], ["N", 0.1667, 0.1667, 0.2156], ["N", 0.3333, 0.5, 0.2156], ["N", 0.5, 0.8333, 0.2156], ["N", 0.5, 0.3333, 0.2156], ["N", 0.6667, 0.6667, 0.2156], ["N", 0.8333, 1.0, 0.2156], ["N", 0.6667, 0.1667, 0.2156], ["N", 0.8333, 0.5, 0.2156], ["N", 0.0, 0.8333, 0.2156], ["N", 1.0, 0.3333, 0.2156], ["H", 0.3333, 1.0, 0.2356], ["H", 0.1667, 0.1667, 0.2356], ["H", 0.3333, 0.5, 0.2356], ["H", 0.5, 0.8333, 0.2356], ["H", 0.6667, 0.6667, 0.2356], ["H", 0.6667, 0.1667, 0.2356], ["H", 0.8333, 0.5, 0.2356], ["H", 0.0, 0.8333, 0.2356], ["H", 1.0, 0.3333, 0.2356], ["O", 0.9741, 0.4493, 0.582], ["O", 0.2635, 0.0629, 0.9251], ["O", 0.1507, 0.9647, 0.6239], ["Ge", 0.1824, 0.9756, 0.6791], ["O", 0.4018, 0.8976, 0.97], ["O", 0.1325, 0.6937, 0.6212], ["O", 0.7378, 0.14, 0.8232], ["O", 0.1734, 0.8071, 0.6788], ["Hf", 0.8069, 0.9418, 0.9341], ["O", 0.6828, 0.0748, 0.6293], ["O", 0.5414, 0.2314, 0.9065], ["O", 0.4474, 0.5039, 0.6721], ["Ge", 0.5085, 0.8724, 0.6993], ["O", 0.8126, 0.2002, 0.9661], ["Hf", 0.0404, 0.5408, 0.6476], ["O", 0.8612, 0.8981, 0.6268], ["O", 0.8123, 0.0245, 0.6719], ["O", 0.5308, 0.5098, 0.965], ["O", 0.2175, 0.0317, 0.712], ["O", 0.4911, 0.5722, 0.8745], ["O", 0.0345, 0.225, 0.8239], ["O", 0.9478, 0.9417, 0.7335], ["O", 0.1804, 0.3624, 0.586], ["O", 0.9777, 0.9438, 0.808], ["O", 0.3217, 0.0121, 0.8753], ["Hf", 0.012, 0.8167, 0.9391], ["O", 0.01, 0.3628, 0.6306], ["Ge", 0.3391, 0.9974, 0.9489], ["O", 0.6496, 0.8646, 0.9642], ["O", 0.5602, 0.0331, 0.6827], ["O", 0.9481, 0.9519, 0.9625], ["Ge", 0.0818, 0.3761, 0.8416], ["O", 0.7005, 0.3768, 0.964], ["O", 0.1157, 0.5166, 0.8206], ["O", 0.966, 0.6355, 0.9132], ["O", 0.8263, 0.6677, 0.5846], ["O", 0.498, 0.7698, 0.6719], ["Ge", 0.0892, 0.8895, 0.7964], ["Ge", 0.8481, 0.8937, 0.6618], ["O", 0.7183, 0.9072, 0.8335], ["Ge", 0.3384, 0.4216, 0.8845], ["O", 0.7978, 0.2836, 0.6682], ["O", 0.149, 0.3371, 0.9628], ["Ge", 0.0155, 0.3376, 0.598], ["O", 0.8073, 0.3465, 0.918], ["O", 0.1543, 0.6972, 0.8735], ["O", 0.4775, 0.983, 0.5837], ["Hf", 0.2757, 0.8617, 0.8521], ["O", 0.478, 0.491, 0.5839], ["Ge", 0.8496, 0.3553, 0.9519], ["O", 0.6143, 0.7938, 0.9174], ["O", 0.1679, 0.9135, 0.9682], ["Ge", 0.7842, 0.4094, 0.6882], ["O", 0.64, 0.4264, 0.6813], ["Ge", 0.1589, 0.6679, 0.907], ["O", 0.7627, 0.4579, 0.8701], ["O", 0.9364, 0.5544, 0.6775], ["Hf", 0.7662, 0.3214, 0.8438], ["Ge", 0.2266, 0.4709, 0.9405], ["O", 0.838, 0.6666, 0.9632], ["O", 0.6629, 0.967, 0.8805], ["Ge", 0.6418, 0.0034, 0.8465], ["O", 0.0067, 0.936, 0.6746], ["Ge", 0.8049, 0.4955, 0.9019], ["O", 0.9344, 0.3452, 0.8599], ["Ge", 0.711, 0.1026, 0.6636], ["O", 0.3921, 0.8732, 0.6278], ["Ge", 0.734, 0.5158, 0.6064], ["O", 0.1099, 0.5409, 0.7154], ["O", 0.3023, 0.1115, 0.6606], ["Hf", 0.6531, 0.1281, 0.9033], ["Ge", 0.1701, 0.72, 0.7088], ["O", 0.9169, 0.8727, 0.9147], ["Ge", 0.0987, 0.9287, 0.7363], ["O", 0.3288, 0.4386, 0.9187], ["O", 0.1165, 0.5026, 0.9201], ["O", 0.1675, 0.8225, 0.5816], ["O", 0.0071, 0.7119, 0.7895], ["O", 0.8953, 0.1569, 0.5865], ["Ge", 0.8449, 0.9732, 0.5974], ["O", 0.6826, 0.8764, 0.5838], ["O", 0.315, 0.6706, 0.5824], ["Hf", 0.9894, 0.5306, 0.7947], ["O", 0.2091, 0.5708, 0.6664], ["Ge", 0.9649, 0.3986, 0.7305], ["O", 0.2968, 0.2928, 0.6286], ["O", 0.8032, 0.3849, 0.721], ["O", 0.3313, 0.6284, 0.9605], ["O", 0.4553, 0.8549, 0.8497], ["O", 0.8231, 0.0453, 0.7735], ["Hf", 0.4725, 0.8102, 0.9414], ["Ge", 0.5198, 0.0392, 0.6164], ["Hf", 0.5182, 0.7577, 0.8819], ["O", 0.324, 0.2592, 0.8801], ["O", 0.6466, 0.9139, 0.7208], ["O", 0.0736, 0.7589, 0.7313], ["O", 0.4847, 0.1689, 0.6246], ["Ge", 0.2856, 0.7812, 0.6013], ["O", 0.811, 0.4252, 0.8113], ["Ge", 0.3765, 0.6038, 0.6598], ["O", 0.7357, 0.7198, 0.6699], ["Hf", 0.8746, 0.0462, 0.8103], ["O", 0.1704, 0.9824, 0.7677], ["O", 0.8839, 0.5914, 0.6269], ["Hf", 0.8364, 0.0336, 0.7362], ["Hf", 0.0157, 0.795, 0.6083], ["O", 0.9392, 0.2312, 0.7246], ["O", 0.3672, 0.5749, 0.6255], ["O", 0.9911, 0.5019, 0.9649], ["O", 0.9776, 0.9527, 0.5825], ["Ge", 0.3492, 0.4317, 0.6074], ["O", 0.361, 0.7226, 0.9057], ["O", 0.6788, 0.3699, 0.587], ["Ge", 0.6757, 0.5173, 0.9517], ["O", 0.6832, 0.5274, 0.9182], ["O", 0.4267, 0.1498, 0.9691], ["Ge", 0.6152, 0.5441, 0.6626], ["O", 0.3513, 0.8009, 0.7165], ["O", 0.3047, 0.1543, 0.5875], ["Ge", 0.368, 0.1499, 0.8973], ["O", 0.2113, 0.9058, 0.8204], ["O", 0.9844, 0.4299, 0.7636], ["O", 0.6182, 0.146, 0.864], ["O", 0.8041, 0.1016, 0.9204], ["O", 0.2145, 0.431, 0.8649], ["O", 0.1974, 0.8029, 0.9298], ["O", 0.4912, 0.9925, 0.9266], ["Ge", 0.3064, 0.1363, 0.6241], ["O", 0.6084, 0.5101, 0.6285]]}, "definitions": "The barrier for holes is the channel's valence edge less the insulator's, and that for electrons is the insulator's conduction edge less the channel's. By our own rule, the glass's valence edge passes over one filled level for every 20 anions, which in oxides usually puts it 0.2 to 0.7 eV under the highest, and with nitrogen can put it further. Its conduction edge passes over up to as many empty levels that are spread over fewer than ten atoms.", "run_times": ["r²SCAN and HSE06 on the channel's crystal (4 atoms): 11 s on 16 vCPUs (Intel Xeon).", "melt, quench and vibrations of the glass with PET-MAD, 6 runs (111 atoms): 2,242 to 2,909 s each on 4 vCPUs (AMD EPYC).", "r²SCAN relaxation of the glass in the DFT code, 6 runs (111 atoms): 162 to 898 s each on 16 vCPUs (AMD EPYC).", "levels of the glass in the DFT code, once with HSE06 and twice with dielectric-dependent PBE0, 6 runs (111 atoms): 508 to 974 s each on 16 vCPUs (AMD EPYC).", "melt and quench of the insulator on the channel with PET-MAD, 10 runs (297 atoms): 1,181 to 2,444 s each on 16 vCPUs (AMD EPYC, Intel Xeon).", "r²SCAN relaxation of the stack in the DFT code, 10 runs (387 atoms): 442 to 1,421 s each on 16 vCPUs (AMD EPYC, Intel Xeon)."]}